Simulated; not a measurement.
{"fragment": "Mo(C6H6)", "formula": "MoC6H6", "abbreviations": {"C6H6": "benzene, C6H6"}, "face": "Mo(110)", "about": "Part of a network of reactions for the thermal atomic layer deposition of Mo on itself. The slab was cut from the crystal at rev-vdW-DF2's lattice (a = 3.149 Å), and is 6.7 Å thick, with its lowest 50% of atoms held. In rev-vdW-DF2's tests of this slab with Cl, CO and an adatom, a finer k-mesh than the energies' moved an energy of adsorption by up to 0.03 eV (1.5%), a wider cell (where the site was the same) by 0.02 eV (0.8%), and more held layers by 0.02 eV (0.9%), where the percentages are of those energies' mean size. ", "method": "Plane-wave PAW DFT. rev-vdW-DF2 made the structures and vibrations, from starts that learned potentials proposed, and r²SCAN+rVV10, optB88-vdW and RPBE are single points on those structures. optB88-vdW is close kin to rev-vdW-DF2, so their agreement shows little, and RPBE has no dispersion, so it binds large fragments too weakly. A star marks what is adsorbed. Each fragment is alone in its cell on a clean face, where a film that grows is crowded and rough. Energies are electronic, with no zero-point energy unless they say so. The slab is Mo64, with its lowest 32 atoms held, in a cell of 1.12 nm² by 25 Å, with a dipole correction. Its k-mesh is 2×2 shifted for structures and 3×3 for energies, which are extrapolated from a Gaussian smearing of 0.2 eV. Each energy had a search for lower electronic states. rev-vdW-DF2's also tested for a magnet, and the other methods have spin only where it found one. Free molecules and solids were relaxed in rev-vdW-DF2 too, in cells and meshes of their own, and each method has one cutoff for them and the slab. Atoms count as bonded within 1.22 times the sum of their covalent radii plus 0.1 Å, and hollows of different stacking aren't told apart. Wavenumbers are with the slab held still, so by the reduced mass the stretch of a bond to one of its atoms is too low, by up to about half where that atom is much the lighter.", "search": "The learned potential PET-MAD relaxed 64 starts, which were made by docking it at random sites. It then tried 32 changes to the lowest. Another learned potential relaxed 96 more starts. DFT relaxed 7 of the proposed structures. Its state came from none of those searches' starts, but from a second search or a saddle's descent.", "known_errors": ["Against 9 binding energies of H, O and small molecules on Ru, Rh and Ir, derived from measurements, the mean absolute error was 0.33 eV (29% of the mean size) in rev-vdW-DF2, 0.49 (43%) in r²SCAN+rVV10, 0.33 (29%) in optB88-vdW and 0.29 (25%) in RPBE. In rev-vdW-DF2, all of them were too strong. RPBE's error is mostly that of NH₃ and two alkanes, which it binds too weakly or not at all. In rev-vdW-DF2, 7 differences between them of over 0.2 eV (0.61 on average) were 25% off, and 100% had the right sign. So rev-vdW-DF2 missed our pass mark (0.2 eV and 25%, with differences under 50% off and 85% right in sign). Trends between faces are barely tested. No measured case had a halogen, a precursor or a large ligand, or was on Mo or a compound.", "In all 26 whole reactions that were checked against tabulated enthalpies (of metal halides, carbonyls and RuO₄), all four methods put the way from the gaseous precursor to the film too far uphill, by a mean 1.6 to 1.9 eV a molecule (47% to 57% of the mean size). Their spread doesn't show this error, and how it's shared among the steps is unknown.", "A random 75 early fragments were searched again, about three times as hard and from another seed. In rev-vdW-DF2 that found a state over 0.1 eV lower (3% of a mean formation energy) in 6 of them, by at most 0.8 eV. The larger ones among them had had about 50 to 65 starts on PET-MAD, where later ones have 112."], "formation_energy_eV": {"reaction": "Mo(solid) + 6 CH4(g) → Mo(C6H6)* + 9 H2(g)", "rev-vdW-DF2": 4.95, "r²SCAN+rVV10": 5.63, "optB88-vdW": 5.02, "RPBE": 7.16, "range": "2.21 eV, 39% of their mean size (0.68 eV without RPBE)", "signs": "agree"}, "in_rev-vdW-DF2": {"bonded": "Mo to 4 Mo; C to 1 Mo (×3); C to 3 Mo; C to 2 Mo (×2)", "bonds_to_the_slab_Å": {"Mo1–Mo(s)": [2.39, 2.39, 2.75, 2.94], "C2–Mo(s)": [2.22], "C4–Mo(s)": [2.46, 2.66, 2.66], "C6–Mo(s)": [2.22], "C8–Mo(s)": [2.5, 2.61], "C10–Mo(s)": [2.19], "C12–Mo(s)": [2.5, 2.61]}, "own_bonds_Å": {"C2–C4": 1.46, "C4–C6": 1.46, "C6–C8": 1.44, "Mo1–C10": 2.46, "C8–C10": 1.48, "Mo1–H11": 2.12, "C2–C12": 1.44, "C10–C12": 1.48}, "bader_charge_e": -1.05, "bader_charges_e": {"Mo1": 0.05, "C2": -0.18, "C4": -0.24, "C6": -0.18, "C8": -0.19, "C10": -0.26, "C12": -0.19}, "work_function_eV": {"clean": 4.84, "with_it": 3.96}, "d_band_centre_of_the_bonded_atoms_when_clean_eV": -0.21, "largest_move_of_a_slab_atom_Å": 0.19, "wavenumbers_cm-1": "82 110 124 167 174 226 235 237 262 483 516 537 541 606 652 679 818 828 858 861 888 911 960 1017 1054 1068 1091 1227 1251 1315 1326 1343 1379 2558 2790 3009 3009 3066 3067", "poses_and_their_eV_above_it_on_the_structures_mesh": [["Mo to 4 Mo; C to 1 Mo (×3); C to 3 Mo; C to 2 Mo (×2)", 0.0], ["Mo to 4 Mo; C to 1 Mo (×3); C to 2 Mo (×2); C to 3 Mo", 0.54], ["Mo to 4 Mo; C to 3 Mo; H to 1 Mo; C to 1 Mo (×3); C to 2 Mo", 0.68], ["Mo to 4 Mo", 0.72], ["Mo to 4 Mo; C to 2 Mo (×2); H to 1 Mo (×2)", 0.75], ["Mo to 3 Mo; C to 1 Mo (×2); C to 2 Mo (×2); H to 1 Mo", 1.12]], "structure_Å": "Mo1 0.00 0.00 1.85; C2 4.49 -1.63 2.28; H3 5.41 -1.26 2.73; C4 4.32 -3.06 2.04; H5 5.22 -3.69 2.27; C6 3.04 -3.69 2.28; H7 2.99 -4.68 2.74; C8 1.87 -2.86 2.25; H9 0.92 -3.30 2.60; C10 1.97 -1.39 2.37; H11 1.34 -0.95 3.20; C12 3.32 -0.81 2.25; H13 3.42 0.23 2.60; Mo(s) -0.97 -1.24 0.05; Mo(s) -1.90 1.34 0.06; Mo(s) 1.79 -1.26 0.19; Mo(s) 0.85 1.32 0.05; Mo(s) 4.49 -1.25 0.09; Mo(s) 5.47 -3.87 0.02; Mo(s) 2.68 -3.81 0.09"}, "notes_on_the_results": {"doubts": ["It has a ring that lies on the slab, and holds its Mo by only one carbon, so it's well on the way to splitting."]}, "run_times": ["a search for a fragment's poses with the learned potential PET-MAD (77 atoms): 190 s on 16 vCPUs (AMD EPYC).", "relaxations with a learned potential, and not DFT (77 atoms): 18 s on one shared H100.", "rev-vdW-DF2 relaxation of a slab, 8 runs (64 to 77 atoms): 29 to 429 s each on 16 vCPUs (AMD EPYC, Intel Xeon).", "rev-vdW-DF2 single point on a slab, with a search for lower electronic states, 3 runs (64 to 77 atoms): 20 to 281 s each on 16 vCPUs (AMD EPYC).", "r²SCAN+rVV10 single point on a slab, with a search for lower electronic states, 2 runs (64 to 77 atoms): 166 to 184 s each on 16 vCPUs (AMD EPYC).", "optB88-vdW single point on a slab, with a search for lower electronic states, 2 runs (64 to 77 atoms): 41 to 58 s each on 16 vCPUs (AMD EPYC).", "RPBE single point on a slab, with a search for lower electronic states, 2 runs (64 to 77 atoms): 45 to 52 s each on 16 vCPUs (AMD EPYC).", "rev-vdW-DF2 force constants of an adsorbate by finite differences in the DFT code, 3 runs (77 atoms): 368 to 1,177 s each on 16 vCPUs (AMD EPYC, Intel Xeon)."]}